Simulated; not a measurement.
{"formula": "Sc2InO", "space_group": "Cmcm", "property": "optical response and colour of a metal", "method": {"name": "r²SCAN", "program": "dft", "known_error": "In our tests on 21 metals, its reflectance near 633 nm missed the measured one by 4 percentage points in the median, but by 19 to 28 in copper, TiN and AuAl₂, and in an earlier test by 38 in VN."}, "notes": ["The spectrum is that of independent particles, without local fields or spin–orbit coupling. The free electrons' damping isn't calculated, but taken as 0.1 eV. The transitions between bands are smeared by 0.1 eV, and their lifetimes, which would smooth peaks and dips, are left out.", "A reflectance is a flat surface's at normal incidence, and the colour is that of its mirror reflection in daylight. They and ε are means over polarisations. The film is free-standing and has that mean ε, and the sunlight is AM1.5G. The sphere is far smaller than the wavelength, and a value for a range is a mean over photon energy. The dip is the lowest clear local minimum from 390 to 750 nm, and its place is only rough.", "The lowest plasmon is taken as the first energy at which ε₁ rises through zero with an ε₂ under 2, or under 5 if that zero is sharp. The strongest peak of energy loss can lie far higher. Over 8 eV ε₁ often grazes zero, so the plasmon can be many eV wide, and another zero could have counted. Its energy hasn't been tested against measurement."], "structure": {"cell": {"a": 4.226, "b": 15.633, "c": 4.237}, "sites": [["Sc", "4c", 0, 0.0844, 0.25], ["Sc", "4c", 0, 0.7496, 0.25], ["In", "4c", 0, 0.423, 0.25], ["O", "4c", 0, 0.2177, 0.25]], "relaxed_in": "r²SCAN", "starting_structure": "a calculated one from the Alexandria database"}, "values": {"unscreened_plasma_energy_of_free_electrons_eV": 2.77, "least_unscreened_plasma_energy_over_polarisations_eV": 1.74, "polarisation_of_plasmon_and_onset": "along c", "lowest_plasmon_eV": 13.17, "interband_onset_eV": null, "reflectance_percent": {"450 nm": 45, "550 nm": 48, "633 nm": 49, "650 nm": 49}, "permittivity_at_633_nm": {"ε1": 2.2, "ε2": 17}, "dip_in_reflectance": {"wavelength_nm": 420, "reflectance_percent": 44}, "interband_ε2": {"0.5 eV": 40, "0.75 eV": 27, "1 eV": 24, "1.25 eV": 21, "1.5 eV": 20, "2 eV": 17, "3 eV": 13, "5 eV": 6.1}, "colour_CIELAB": {"L*": 75, "a*": 0, "b*": 3, "C*": 3}, "sunlight_absorbed_by_an_opaque_piece_percent": 49, "daylight_through_a_10_nm_film_percent": 29, "width_of_hyperbolic_range_eV": 0.0, "absorption_of_a_small_sphere_in_water_um2_per_um3": {"400 to 700 nm": 18, "700 to 1350 nm": 6.3}, "mean_interband_ε2_from_800_to_2500_nm": 25}, "ground_state": {"method": "r²SCAN", "program": "dft", "energy_above_hull_meV_per_atom": 31, "magnetic_order": "none"}, "notes_on_the_results": {"notes": ["The free electrons' plasma energy is 2.77 eV (2.7 along a, 1.7 along b and 3.6 along c). The plasmon is given for light polarised along c, where the crystal conducts best. That polarisation's ε₁ first rises through zero at 1.74 eV, but with an ε₂ of 13 that is too damped to count as a plasmon. The lowest zero that is sharp, or has little loss, is the plasmon at 13.17 eV.", "For light polarised along c, the ε₂ of the transitions between bands is already over 1 at 0.3 eV, the lowest energy that is looked at, so no onset is given. A clear window, in which it stays under 1 just above the plasmon, is looked for only where the plasmon lies under 5 eV.", "At 633 nm, by axis, ε is 6.7 + 16i along a, −0.41 + 20i along b and 0.15 + 15i along c. Depending on the polarisation, it reflects 45% along a, 54% along b and 48% along c, a contrast of 9 points.", "The absorption of a small sphere of it in water has no strong, clear peak between 0.5 and 5 eV, but rises to 82 μm² per μm³ by 5 eV. The sphere's plasmon needs ε₁ near −3.5 and a small ε₂.", "From 0.3 eV, the lowest energy that is looked at, to 1.73 eV, ε₁ is negative for one polarisation and positive for another, and that is the widest of several such stretches. But to count as hyperbolic it has to be larger in size than ε₂ in both, and no such range is 0.05 eV wide. Within that stretch it comes nearest at 0.36 eV, where ε is −10 + 58i along a, 21 + 31i along b and −59 + 88i along c."]}, "run_times": {"this_property": ["r²SCAN single point with independent-particle optics (8 atoms, 400 k-points, 62 empty bands): 47 min on 4 vCPUs (AMD EPYC)."]}}